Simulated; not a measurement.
{"formula": "K3NbSe4", "space_group": "Pnma", "property": "point defect", "of": {"defect": "W on Nb's site"}, "method": {"name": "HSE06 supercell at one k-point, with the atoms held where r²SCAN+rVV10 left them after a search in PBEsol, and corrected for its size", "program": "VASP 6.6.1, with our DFT code for the band gap and the permittivities, and pydefect 0.10.1 for the correction"}, "notes": ["Charges from +1 to −1 were calculated, in a supercell of 64 atoms whose images lie 13.6 Å apart. There, at one mean-value k-point, away from Γ, VASP relaxed eleven defect structures with PBEsol, and then, with r²SCAN+rVV10, the best at each charge that the defect held. A relaxation stops, often at its first step in the second functional, once it is predicted to gain under 4 meV more in the first or 8 meV in the second, and that gain is counted. One that runs out of steps may have up to 50 meV left. The size correction (after Kumagai and Oba) uses a static permittivity of 6.9 to 10.8 by axis.", "Where W has a partly filled d or f shell, its levels are less sure, since its structures and spins come from semilocal functionals, and a hybrid too can misplace such a shell.", "Each charge's spin was chosen at a k-point that splits degenerate levels, and in PBEsol unless another came close there, so a higher one may be the true one. Only the nearest neighbours are listed, so longer bonds may be left out.", "Spin–orbit coupling is left out, though it is strong in the 5d shell of W, so any level or spin that involves that shell is less sure.", "The remaining notes are on the crystal's structure and ground state.", "The gap in r²SCAN+rVV10 is typically 20 to 30% too narrow, by our tests."], "caution": "Some of these results are doubtful; see the notes after them.", "structure": {"cell": {"a": 9.597, "b": 11.005, "c": 9.659}, "sites": [["K", "4c", 0.1298, 0.25, 0.0886], ["K", "8d", 0.0562, 0.5457, 0.2923], ["Nb", "4c", 0.2122, 0.25, 0.5156], ["Se", "4c", 0.19, 0.25, 0.7624], ["Se", "4c", 0.4824, 0.25, 0.0848], ["Se", "8d", 0.1657, 0.5698, 0.9479]], "relaxed_in": "r²SCAN+rVV10", "starting_structure": "a calculated one from the Materials Project"}, "values": {"host_band_gap_eV": 2.66, "stable_charges": [1, 0, -1], "transition_levels": [{"charges": "+1/0", "above_valence_band_eV": 1.66, "below_conduction_band_eV": 1.0}, {"charges": "0/-1", "above_valence_band_eV": 2.55, "below_conduction_band_eV": 0.11}]}, "ground_state": {"method": "r²SCAN+rVV10", "program": "our DFT code", "energy_above_hull_meV_per_atom": 0, "magnetic_order": "none"}, "notes_on_the_results": {"notes": ["VASP then ran HSE06 on three of the defect's structures and on the perfect cell, with the atoms held. Those are the states that were stable in r²SCAN or might become so, with any other spin that lay lowest in PBEsol but that neither of the two could hold, and the hybrid hasn't tested any other charge. The valence-band top is the perfect cell's highest level, moved by r²SCAN's step from its k-point to the true top, and the gap of 2.7 eV is HSE06's by our DFT code.", "As the Fermi level rises through the gap, the defect's charge goes from +1 to 0, then −1. (+1/0) lies 1.66 eV above the valence-band top and 1.00 eV below the conduction-band bottom. (0/−1) lies 2.55 eV above the valence-band top and 0.11 eV below the conduction-band bottom.", "Counting from the valence-band top, the study from r²SCAN+rVV10's energies, in the same gap, has (+1/0) at 1.65 eV; (0/−1) at 2.40 eV.", "At a charge of +1, it has 4 Se at 2.32 Å, where Nb had 4 Se at 2.40 Å. At a charge of 0, with one unpaired electron and 88% of the atoms' spin on one W, it has 4 Se at 2.35 Å, where Nb had 4 Se at 2.40 Å. At a charge of −1, with two unpaired electrons and 84% of the atoms' spin on one W, it has 4 Se at 2.39 Å, where Nb had 4 Se at 2.40 Å.", "The level (0/−1) lies so near the conduction-band bottom that the charge −1 may not be stable. HSE06 often makes so wide a gap too narrow, by a few tenths of an eV or, in the widest, by over 2 eV, so levels may lie further from one edge or both than is given, and one just inside the true gap may be missed."], "on_the_method": {"known_error": "Twenty donors' levels were 0.13 eV from measured ones on average, but the eight deeper than 0.1 eV were 0.3 off and the worst 1.2."}}, "run_times": {"this_property": ["Our DFT code, r²SCAN single point (32 atoms, 8 k-points): 24 s on 4 vCPUs (AMD EPYC).", "Our DFT code, r²SCAN single point (32 atoms, 36 k-points): 13 s on 16 vCPUs (AMD EPYC).", "Our DFT code, r²SCAN single point with band energies, 2 runs (32 atoms): 9 s (3×3×3 k-mesh, bands at 4 k-points) and 27 s (8 k-points, bands at 46 k-points) on 16 vCPUs (AMD EPYC).", "Our DFT code, r²SCAN single point with band energies (32 atoms, 8 k-points, bands at 4 k-points): 27 s on 4 vCPUs (AMD EPYC).", "Our DFT code, HSE06 single point (32 atoms, 4 k-points): 3.0 min on 32 vCPUs (Intel Xeon).", "Our DFT code, r²SCAN DFPT Γ-point phonons, permittivity and Born charges with their ground state (32 atoms, 3×3×3 k-mesh, further k-points of its own for the field's response): 7.2 min on 16 vCPUs (Intel Xeon).", "pydefect, finite-size charge corrections, 13 runs: 2 to 3 s each on 4 vCPUs (AMD EPYC), summing to 38 s.", "Its runs, timed or not, include those on the perfect crystal, and the semilocal search for the defect's structures."]}}